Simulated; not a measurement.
{"formula": "Y3RuIn3Ge2", "space_group": "P-62m", "property": "orbital make-up of the electronic states", "method": {"name": "r²SCAN, with Löwdin's projections of the states", "program": "our DFT code", "known_error": "In our tests on 61 crystals, our DFT code and VASP agreed within 0.05 eV on a centre and 1 point on a share nine times in ten, but another choice of orbitals often changes a share by 10 to 60% of itself, and typically moves a centre by 0.1 eV, or by 0.3 for an early metal's d and 0.7 for a metal's p."}, "notes": ["Our DFT code projects the states on free atoms' orbitals, made orthogonal by Löwdin's method, and our own script averages over energy, so counts and shares are approximate.", "A shell's centre is the mean energy of the middle 80% of its filled states, over all its element's atoms, and its marks are the means around their 10% and 90% points. Its count includes its share of the bonds, so a formally empty shell has one too.", "Energies are from the Fermi level, and states are counted down to −12 eV, or −17 for Y 4d, In 5s, In 5p, Ge 4s and Ge 4p. A shell may have gaps between its marks, so its centre is a mean and needn't be a level. Weight in a distant band can pull a mark far out, and the centre too.", "Densities of states are of both spins, and are converged to about 5%, except beside narrow peaks and in dips. Those at the Fermi level are averaged over about 0.1 eV, so beside a steep edge they take in its tail.", "The rest of the states lies in shells that aren't named, such as most elements' outer s, or in no orbital, as between the atoms. Most metals' empty p shells aren't projected on, so their neighbours' counts and shares take in part of that weight.", "The d shell of Y is wide enough to take in part of the neighbours' states, so its weight in the filled states and at the Fermi level can be too high.", "These states are calculated without spin–orbit coupling, which would split In 5p."], "values": {"filled_shells": {"Y 4d": {"electrons_per_atom": 2.0, "centre_eV": -2.39, "lower_mark_eV": -7.0, "upper_mark_eV": -0.5}, "Ru 4d": {"electrons_per_atom": 7.5, "centre_eV": -1.65, "lower_mark_eV": -3.2, "upper_mark_eV": -0.7}, "In 5s": {"electrons_per_atom": 1.0, "centre_eV": -6.14, "lower_mark_eV": -9.3, "upper_mark_eV": -2.3}, "In 5p": {"electrons_per_atom": 2.1, "centre_eV": -3.19, "lower_mark_eV": -8.0, "upper_mark_eV": -0.7}, "Ge 4s": {"electrons_per_atom": 1.3, "centre_eV": -8.85, "lower_mark_eV": -10.0, "upper_mark_eV": -4.6}, "Ge 4p": {"electrons_per_atom": 3.1, "centre_eV": -2.74, "lower_mark_eV": -5.8, "upper_mark_eV": -1.1}}, "states_at_the_fermi_level_per_eV_per_atom": 0.28, "mean_states_per_eV_per_atom_in_ranges_from_the_fermi_level": {"−1.5 to 0 eV": 0.63, "−0.3 to 0 eV": 0.3, "0 to 0.3 eV": 0.24, "0 to 1.5 eV": 0.42}, "shares_at_the_fermi_level_percent": {"Y 4d": 58, "In 5p": 16, "Ru 4d": 11, "Ge 4p": 6, "In 5s": 2, "the rest": 6}, "states_at_the_fermi_level_per_eV_per_atom_of_its_element": {"Y 4d": 0.48, "Ru 4d": 0.28, "In 5s": 0.017, "In 5p": 0.13, "Ge 4s": 0.005, "Ge 4p": 0.077}}, "structure": {"cell": {"a": 7.3, "c": 4.313}, "sites": [["Y", "3f", 0.4069, 0, 0], ["Ru", "1a", 0, 0, 0], ["In", "3g", 0.7593, 0, 0.5], ["Ge", "2d", "1/3", "2/3", 0.5]], "relaxed_in": "r²SCAN", "starting_structure": "a calculated one from the Alexandria database"}, "ground_state": {"method": "r²SCAN", "program": "our DFT code", "energy_above_hull_meV_per_atom": 0, "magnetic_order": "none"}, "notes_on_the_results": {"notes": ["Within 1.5 eV of the Fermi level the density of states, per eV and atom and averaged over about 0.1 eV, is highest (0.98) at −1.45 eV. It stays above half of that from −2.88 to −0.38 eV, which reaches beyond those 1.5 eV. Within 1.5 eV of the Fermi level it is lowest (0.21) at +0.30 eV."]}, "run_times": {"this_property": ["Our DFT code, r²SCAN single point with density of states (9 atoms, 288 k-points, 1,815-point k-mesh for the density of states): 22 s on 16 vCPUs (AMD EPYC)."]}}